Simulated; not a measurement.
{"material": "amorphous SiO₂/largely crystalline HfO₂ with an oxide layer of 50% Al and 50% Ba", "family": "dipole layers between amorphous silica and largely crystalline hafnia", "design": {"dopant": "Ba", "codopant": "Al", "share": 50}, "added_cations_1e14_per_cm2": {"Al": 3.63, "Ba": 3.63}, "method": "Learned potentials made this structure. NEP89 quenched the two films, and PET-MAD relaxed them, and then, with every mass set to 25 u, melted the middle of the stack at 5000 K, held it at 3200 K for 4.5 ps, cooled it to 1400 K in 9 ps and then to 100 K, and relaxed it. r²SCAN at 500 eV (PAW, Γ point, dipole correction) then relaxed it for up to 12 steps, towards 0.12 eV/Å. Atoms tagged 0 stayed where the potentials put them, and those tagged 2 moved as one body. The undoped stacks' and crystalline oxides' values were calculated beforehand in the DFT code, with the same PAW files. A threshold shift is the vacuum step of a blank, which is the same stack with a layer of HfO₂, less this stack's.", "check_against_measurements": "This method missed its check: for six elements, differences between mean shifts were 0.32 V off, where 0.25 was allowed and predicting no change gives 0.44. That supports a large change's direction, and not its size. The other quantities are unchecked. Measured with Al alone, in other stacks: +40 mV for each 10¹⁴/cm² (Suarez-Segovia et al., IEEE Electron Device Letters), and +0.12 V for 0.56 nm of its oxide (Zheng et al., IEEE Transactions on Electron Devices, 2022). No measured shift was compared for Ba.", "limits": "There is no silicon channel, gate metal or fixed charge, and the layer was put at the interface by hand. The potentials have no explicit long-range electrostatics. PET-MAD's energies favour large dipoles more than r²SCAN's do, so it probably exaggerates differences between layers. The slab's free faces can set its gap. The melt's height is fixed by an assumed volume for each oxide, which the added thickness mostly repeats.", "note": "This is one small glass. Its step scatters from glass to glass by 0.6 to 1.2 V, depending on the layer, so only the mean of many is a prediction. A state's shares are as the DFT code divides it among the atoms, and another division would give other shares.", "zero_of_the_shifts": "The blank only adds HfO₂ to HfO₂, which should shift nothing, yet its vacuum step lies 0.26 ± 0.05 V from that of the stack with no layer, for an unknown cause. So the zero of these shifts is unsure by about that much, and those from the blank were mostly more negative than the measured ones.", "threshold_shift_of_all_cells_V": {"mean": -0.695, "standard_error": 0.081, "cells": 128, "mean_from_the_stack_with_no_layer": -0.43}, "r2SCAN": {"vacuum_step_hafnia_less_silica_eV": -0.834, "slab_gap_eV": 3.489, "highest_filled_state_shares": {"Si": 0.02, "O": 0.96, "Hf": 0.0, "Al": 0.0, "Ba": 0.02}, "lowest_empty_state_shares": {"Si": 0.0, "O": 0.39, "Hf": 0.61, "Al": 0.0, "Ba": 0.0}, "threshold_shift_V": -0.999, "largest_force_left_eV_per_angstrom": 0.07, "dopants": {"Al": {"effective_coordination_number": 4.01, "oxygen_bond_angstrom": 1.792, "share_of_its_oxygens_on_Si": 0.54, "share_of_its_oxygens_on_Hf": 0.38}, "Ba": {"effective_coordination_number": 5.58, "oxygen_bond_angstrom": 2.711, "share_of_its_oxygens_on_Si": 0.68, "share_of_its_oxygens_on_Hf": 0.37}}, "Si_O_Si_bridges": 41, "oxygens_on_one_Si": 14, "O_O_bonds": 0}, "structure_from_the_learned_potentials": {"cell_angstrom": [10.5, 10.5, 29.0], "elements": "Si O O O O Si O Si O O O O O O O O Si O O O O Si Si O Si Si Si Si O O O O O O O O O Si O O O Si Si O O O Si O Si Si Si Si O O Si O O O O O O O Si Si O O Si Si O Si O O Hf O O O Hf O O Hf O Hf Hf Hf O O O Hf Hf Hf O O O O O O O O O O O Hf O Hf Hf O O O Hf Hf O Hf O Hf O O O O O Hf Hf O O O O O Hf O O O O Hf Hf O Hf O O O O O O O Hf Hf O O Al Ba Ba O O Al Ba O O Ba O Al O O Al O", "tags": "111110011001101000000000011101110111111111001001100110110110101100000001212111111121211212121212122122221121111111212222212221112212211122221222111111111111111111", "positions_angstrom": [[2.806, 0.524, 10.974], [6.77, 3.673, 11.213], [10.428, 0.072, 11.825], [2.43, 10.077, 12.237], [4.265, 0.087, 10.375], [8.188, 0.898, 6.71], [1.486, 5.811, 5.061], [3.49, 2.604, 12.762], [0.018, 6.02, 12.144], [5.612, 6.841, 7.058], [10.018, 4.666, 8.321], [8.0, 5.998, 11.228], [9.13, 6.094, 20.066], [2.063, 1.444, 7.681], [8.759, 9.493, 10.234], [3.98, 1.221, 5.733], [5.26, 0.381, 6.303], [0.76, 6.857, 7.377], [5.217, 0.581, 7.904], [10.128, 4.132, 5.814], [8.543, 2.496, 7.037], [6.962, 6.324, 7.856], [1.515, 7.2, 5.97], [6.756, 0.891, 5.898], [4.861, 9.972, 9.012], [1.21, 6.563, 11.175], [9.421, 0.452, 10.632], [6.894, 9.376, 15.321], [9.312, 0.175, 5.736], [3.93, 4.178, 12.638], [5.288, 5.935, 11.301], [2.661, 6.302, 11.777], [3.102, 7.544, 6.184], [0.941, 8.166, 11.117], [2.56, 2.501, 14.057], [2.754, 2.083, 11.346], [6.263, 9.377, 9.626], [10.18, 3.268, 16.448], [1.855, 0.038, 9.771], [10.17, 1.242, 9.397], [6.531, 5.457, 9.142], [7.956, 2.834, 11.991], [1.259, 4.335, 5.775], [4.125, 8.691, 8.319], [1.302, 5.862, 9.708], [7.865, 5.227, 6.991], [2.407, 1.551, 6.051], [0.627, 8.92, 13.747], [9.038, 5.379, 12.349], [0.943, 5.465, 8.198], [9.067, 4.085, 7.07], [7.749, 9.166, 9.002], [4.774, 1.678, 13.01], [0.387, 9.993, 7.6], [0.941, 9.326, 12.26], [7.512, 8.73, 14.014], [1.448, 0.438, 5.355], [8.222, 1.428, 11.148], [4.369, 6.716, 13.603], [7.754, 7.709, 8.289], [9.25, 3.796, 11.967], [8.077, 10.421, 8.055], [6.634, 5.251, 10.749], [4.062, 5.76, 12.362], [0.643, 8.482, 5.418], [5.111, 9.277, 5.979], [0.287, 9.986, 5.977], [4.492, 8.036, 6.862], [2.027, 2.975, 5.317], [0.948, 0.635, 8.602], [1.867, 4.512, 7.278], [1.317, 7.684, 18.558], [8.513, 9.711, 22.4], [1.278, 3.1, 16.762], [4.632, 9.704, 23.886], [6.755, 4.498, 18.5], [10.199, 0.923, 19.785], [7.337, 3.045, 16.255], [6.309, 0.925, 18.126], [2.745, 6.181, 18.311], [6.104, 2.648, 19.975], [5.094, 8.031, 19.896], [0.678, 0.95, 23.497], [2.329, 9.796, 18.589], [7.398, 0.962, 22.117], [8.981, 8.039, 18.366], [8.83, 0.904, 18.343], [5.93, 0.957, 23.511], [7.587, 6.408, 18.506], [3.27, 6.195, 22.406], [0.849, 9.722, 20.057], [1.823, 9.697, 23.925], [6.115, 6.258, 20.119], [4.632, 6.199, 23.888], [3.561, 6.223, 20.142], [1.824, 6.195, 23.925], [3.57, 1.111, 18.28], [7.077, 6.211, 23.939], [1.827, 2.696, 23.924], [1.286, 4.9, 18.873], [4.682, 4.455, 21.923], [0.68, 7.948, 23.502], [4.678, 0.952, 21.925], [0.679, 4.448, 23.5], [2.248, 2.73, 18.583], [6.403, 8.004, 18.306], [4.635, 2.707, 23.88], [6.013, 5.08, 15.18], [7.533, 2.583, 18.39], [10.242, 8.044, 19.824], [9.607, 1.879, 15.708], [4.948, 0.99, 19.777], [3.793, 4.301, 18.184], [10.127, 4.244, 19.802], [9.925, 0.962, 21.913], [3.571, 2.753, 20.287], [9.93, 7.956, 21.918], [4.682, 7.947, 21.928], [9.882, 9.711, 23.871], [5.929, 4.457, 23.513], [8.515, 6.211, 22.406], [3.832, 8.156, 18.325], [7.4, 7.959, 22.12], [7.078, 2.709, 23.933], [7.075, 9.709, 23.93], [2.68, 9.528, 16.546], [5.105, 4.427, 19.811], [3.561, 9.766, 20.263], [2.151, 0.948, 22.109], [9.884, 6.206, 23.879], [8.754, 2.714, 20.255], [8.513, 2.712, 22.402], [3.268, 9.698, 22.408], [8.838, 9.687, 20.277], [7.595, 9.748, 18.522], [9.469, 3.53, 17.973], [9.927, 4.459, 21.917], [2.156, 7.946, 22.116], [7.4, 4.464, 22.122], [2.152, 4.447, 22.111], [1.101, 0.901, 18.246], [9.886, 2.707, 23.873], [5.931, 7.955, 23.515], [3.268, 2.699, 22.402], [7.656, 2.374, 13.493], [6.64, 0.495, 15.087], [7.806, 4.834, 15.415], [9.646, 7.494, 15.246], [1.31, 0.651, 15.058], [3.72, 6.61, 16.365], [6.123, 9.782, 20.068], [5.082, 6.51, 15.138], [4.743, 2.854, 15.596], [7.914, 9.364, 16.546], [0.861, 2.636, 20.074], [6.204, 10.272, 12.37], [8.364, 5.594, 13.785], [7.909, 1.791, 15.131], [5.453, 8.447, 15.613], [9.656, 4.496, 15.589], [3.952, 8.375, 16.564], [7.915, 6.134, 16.63]]}, "structure_after_r2SCAN": {"cell_angstrom": [10.5, 10.5, 29.0], "elements": "Si O O O O Si O Si O O O O O O O O Si O O O O Si Si O Si Si Si Si O O O O O O O O O Si O O O Si Si O O O Si O Si Si Si Si O O Si O O O O O O O Si Si O O Si Si O Si O O Hf O O O Hf O O Hf O Hf Hf Hf O O O Hf Hf Hf O O O O O O O O O O O Hf O Hf Hf O O O Hf Hf O Hf O Hf O O O O O Hf Hf O O O O O Hf O O O O Hf Hf O Hf O O O O O O O Hf Hf O O Al Ba Ba O O Al Ba O O Ba O Al O O Al O", "tags": "111110011001101000000000011101110111111111001001100110110110101100000001212111111121211212121212122122221121111111212222212221112212211122221222111111111111111111", "positions_angstrom": [[2.832, 0.484, 10.983], [6.867, 3.591, 11.237], [10.476, -0.032, 11.817], [2.483, 10.002, 12.224], [4.288, 0.062, 10.383], [8.188, 0.898, 6.71], [1.486, 5.811, 5.061], [3.642, 2.477, 12.801], [0.144, 5.899, 12.138], [5.612, 6.841, 7.058], [10.018, 4.666, 8.321], [8.1, 5.894, 11.288], [9.493, 5.847, 20.116], [2.063, 1.444, 7.681], [8.786, 9.439, 10.215], [3.98, 1.221, 5.733], [5.26, 0.381, 6.303], [0.76, 6.857, 7.377], [5.217, 0.581, 7.904], [10.128, 4.132, 5.814], [8.543, 2.496, 7.037], [6.962, 6.324, 7.856], [1.515, 7.2, 5.97], [6.756, 0.891, 5.898], [4.861, 9.972, 9.012], [1.321, 6.482, 11.184], [9.457, 0.38, 10.649], [7.116, 9.178, 15.335], [9.312, 0.175, 5.736], [3.994, 4.074, 12.692], [5.376, 5.817, 11.33], [2.776, 6.224, 11.787], [3.102, 7.544, 6.184], [1.03, 8.08, 11.125], [2.802, 2.285, 14.147], [2.81, 2.023, 11.416], [6.271, 9.372, 9.613], [10.453, 3.039, 16.475], [1.878, 0.043, 9.761], [10.174, 1.216, 9.421], [6.611, 5.452, 9.17], [8.032, 2.739, 12.035], [1.259, 4.335, 5.775], [4.125, 8.691, 8.319], [1.376, 5.82, 9.696], [7.865, 5.227, 6.991], [2.407, 1.551, 6.051], [0.72, 8.832, 13.756], [9.174, 5.248, 12.366], [0.943, 5.465, 8.198], [9.067, 4.085, 7.07], [7.756, 9.161, 8.994], [4.975, 1.595, 12.925], [0.387, 9.993, 7.6], [1.003, 9.242, 12.267], [7.69, 8.541, 14.002], [1.448, 0.438, 5.355], [8.252, 1.322, 11.201], [4.515, 6.554, 13.658], [7.754, 7.709, 8.289], [9.352, 3.67, 11.947], [8.077, 10.421, 8.055], [6.737, 5.171, 10.773], [4.158, 5.643, 12.396], [0.643, 8.482, 5.418], [5.111, 9.277, 5.979], [0.287, 9.986, 5.977], [4.492, 8.036, 6.862], [2.027, 2.975, 5.317], [0.948, 0.635, 8.602], [1.867, 4.512, 7.278], [1.673, 7.394, 18.677], [8.922, 9.447, 22.454], [1.547, 2.84, 16.808], [5.041, 9.44, 23.94], [7.101, 4.246, 18.576], [10.537, 0.666, 19.833], [7.591, 2.843, 16.309], [6.639, 0.673, 18.169], [3.088, 5.907, 18.37], [6.462, 2.384, 20.032], [5.449, 7.776, 19.939], [1.087, 0.686, 23.551], [2.662, 9.535, 18.667], [7.807, 0.698, 22.171], [9.338, 7.8, 18.372], [9.162, 0.649, 18.394], [6.338, 0.693, 23.565], [7.935, 6.156, 18.561], [3.679, 5.931, 22.46], [1.195, 9.465, 20.107], [2.232, 9.433, 23.978], [6.478, 6.008, 20.175], [5.041, 5.935, 23.942], [3.93, 5.958, 20.189], [2.233, 5.931, 23.979], [3.899, 0.837, 18.333], [7.486, 5.947, 23.992], [2.236, 2.432, 23.978], [1.64, 4.618, 18.913], [5.091, 4.191, 21.977], [1.089, 7.684, 23.556], [5.087, 0.688, 21.979], [1.088, 4.184, 23.554], [2.578, 2.472, 18.632], [6.751, 7.741, 18.362], [5.044, 2.443, 23.934], [6.267, 4.894, 15.201], [7.857, 2.33, 18.443], [10.573, 7.786, 19.866], [9.841, 1.649, 15.742], [5.3, 0.732, 19.818], [4.147, 4.044, 18.22], [10.476, 3.985, 19.846], [10.334, 0.698, 21.967], [3.93, 2.495, 20.328], [10.338, 7.692, 21.972], [5.091, 7.683, 21.982], [10.291, 9.447, 23.925], [6.338, 4.193, 23.567], [8.924, 5.947, 22.46], [4.174, 7.911, 18.367], [7.809, 7.695, 22.174], [7.487, 2.445, 23.987], [7.484, 9.445, 23.984], [2.894, 9.236, 16.616], [5.463, 4.174, 19.862], [3.928, 9.499, 20.319], [2.56, 0.684, 22.163], [10.292, 5.942, 23.933], [9.12, 2.454, 20.302], [8.922, 2.448, 22.456], [3.677, 9.434, 22.461], [9.193, 9.42, 20.321], [7.927, 9.494, 18.557], [9.775, 3.308, 18.012], [10.336, 4.195, 21.971], [2.565, 7.682, 22.17], [7.809, 4.2, 22.176], [2.561, 4.183, 22.165], [1.432, 0.65, 18.304], [10.295, 2.443, 23.927], [6.34, 7.691, 23.569], [3.677, 2.435, 22.456], [7.81, 2.295, 13.561], [6.878, 0.303, 15.103], [8.06, 4.614, 15.456], [9.873, 7.302, 15.286], [1.57, 0.421, 15.166], [3.977, 6.368, 16.396], [6.485, 9.528, 20.111], [5.324, 6.313, 15.147], [4.984, 2.686, 15.627], [8.15, 9.133, 16.553], [1.205, 2.382, 20.117], [6.295, 10.079, 12.395], [8.579, 5.425, 13.836], [8.138, 1.611, 15.158], [5.689, 8.235, 15.651], [9.918, 4.251, 15.596], [4.198, 8.125, 16.613], [8.209, 5.888, 16.682]]}, "run_times": ["melt and quench of 2 cells with the learned potential PET-MAD, 64 runs (162 atoms): 2,515 to 5,271 s each on 4 vCPUs (AMD EPYC, Intel Xeon).", "r²SCAN relaxation, 128 runs (162 atoms): 84 to 915 s each on 16 vCPUs (AMD EPYC, Intel Xeon).", "HSE06 single point, 4 runs (162 atoms): 379 to 1,149 s each on 16 vCPUs (AMD EPYC, Intel Xeon)."]}